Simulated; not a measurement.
{"material": "amorphous Hf₈₄Al₁₆ oxide", "nominal_atomic_percent": {"Al": 5.48, "Hf": 28.77, "O": 65.75}, "how_its_cells_were_made": "The learned potential PET-MAD-S 1.6 cooled 6 melts of about 101 atoms (starting temperature 4200 to 4500 K) at 93 to 99 K/ps, with its pressure corrected to DFT's, to 45% of their starting temperature, and then to 300 K in a few ps. VASP, in r²SCAN+rVV10 without spin, then relaxed each glass's atoms and volume at 0 K. Springs kept the hot anions from pairing. So fast a quench leaves more disorder than a real glass has, and the composition may really crystallise or unmix.", "cell": "Number 1 of 6. One cell's values scatter about the glass's.", "atoms_in_the_cell": {"Al": 6, "Hf": 29, "O": 67}, "structure": {"method": "A learned potential's quench, last relaxed in r²SCAN+rVV10 by our DFT code.", "cubic_cell_side_angstrom": 10.625, "positions_angstrom": {"Al": [[9.08, 4.24, 8.32], [3.33, 0.04, 6.18], [1.82, 5.46, 8.45], [4.62, 2.96, 2.26], [6.18, 9.55, 10.34], [3.17, 0.29, 3.42]], "Hf": [[8.05, 1.89, 2.17], [0.63, 2.24, 7.12], [2.32, 7.73, 5.31], [3.25, 3.05, 5.21], [6.12, 4.49, 7.51], [10.02, 5.19, 0.75], [9.96, 7.56, 3.6], [9.86, 7.53, 6.99], [3.38, 2.74, 8.56], [0.71, 4.9, 5.52], [4.4, 8.33, 1.75], [8.26, 4.78, 4.54], [1.44, 7.61, 10.42], [9.41, 9.22, 0.97], [10.57, 10.49, 4.42], [7.14, 9.58, 3.4], [6.69, 9.93, 7.22], [6.46, 2.16, 9.95], [0.66, 10.22, 8.44], [2.66, 5.42, 2.82], [6.33, 2.21, 4.99], [0.64, 2.71, 2.96], [10.29, 1.92, 10.39], [7.15, 6.51, 1.99], [2.84, 0.54, 0.47], [7.45, 7.13, 9.12], [3.83, 8.68, 8.41], [4.33, 5.47, 10.33], [5.46, 7.18, 5.06]], "O": [[8.44, 10.55, 1.99], [0.35, 8.46, 5.43], [9.69, 3.15, 1.55], [4.39, 9.19, 10.39], [9.68, 1.46, 3.61], [4.95, 3.36, 3.99], [6.64, 5.78, 3.81], [2.9, 9.59, 4.74], [3.01, 6.84, 9.04], [6.17, 2.6, 1.29], [6.69, 0.89, 3.55], [8.83, 9.26, 4.52], [4.14, 1.09, 4.84], [4.2, 1.46, 9.94], [7.29, 3.75, 6.01], [6.29, 8.98, 5.38], [3.96, 7.52, 6.47], [2.72, 1.63, 6.83], [5.54, 6.85, 0.76], [1.92, 3.99, 7.37], [10.15, 4.14, 4.1], [10.45, 10.42, 10.41], [2.97, 9.73, 2.02], [2.89, 6.86, 1.07], [0.1, 8.33, 8.68], [0.11, 9.22, 2.75], [9.94, 1.34, 8.42], [3.66, 7.15, 3.71], [8.11, 5.94, 0.17], [1.05, 4.81, 1.82], [3.85, 1.37, 2.07], [9.0, 5.76, 2.63], [5.11, 3.67, 9.32], [10.05, 3.83, 9.72], [7.02, 1.03, 6.43], [5.92, 8.48, 8.66], [9.44, 6.33, 5.35], [0.32, 0.36, 6.38], [7.57, 3.2, 3.6], [1.18, 2.87, 5.2], [10.0, 3.86, 6.87], [5.84, 5.93, 9.0], [7.81, 8.67, 10.42], [8.24, 8.54, 7.56], [0.65, 5.94, 9.73], [4.22, 4.57, 1.53], [1.11, 6.52, 3.95], [5.98, 9.71, 1.5], [5.89, 7.96, 3.13], [8.27, 1.72, 0.09], [2.28, 9.49, 7.26], [8.83, 5.99, 8.09], [6.56, 0.28, 9.23], [2.63, 3.37, 3.17], [1.12, 6.42, 6.96], [2.75, 5.08, 5.02], [2.14, 9.5, 9.8], [4.65, 3.31, 6.79], [1.64, 1.57, 9.09], [6.4, 6.16, 6.44], [1.26, 1.73, 1.08], [10.5, 7.39, 1.03], [4.66, 10.21, 7.26], [1.53, 0.9, 3.64], [8.28, 8.08, 2.38], [2.75, 4.37, 9.61], [7.52, 3.49, 8.65]]}}, "density": {"method": "The volume that VASP's r²SCAN+rVV10 gave after the learned potential's quench.", "known_error": "It was 4% from the measured density (root mean square) in 45 oxide glasses and dense films.", "g_per_cm3": 8.87}, "thermal_conductivity": {"method": "Calculated by the harmonic theory of Allen and Feldman, in r²SCAN+rVV10 without spin, by our plane-wave PAW DFT code. That relaxed the cell's atoms again at its volume, to 0.003 eV/Å, and found its force constants by perturbation theory, at 500 eV and Γ. They were interpolated to 4×4×4 wavevectors, with the long-ranged forces of the Born charges. A mode's diffusivity sums its couplings to the others by the heat flux, and we gave that sum's delta function a Gaussian's standard deviation of 1.2 meV, which is four spacings of the lower half of the modes. The modes have Bose–Einstein statistics, and the structure is frozen at every temperature. Anharmonicity, the long free paths of sound waves, any electrons' heat and a film's interfaces are left out.", "known_error": "It usually reads low, and it failed its check on films. For about 55 bulk oxide glasses at room temperature, it gave a median 0.8 of the measured value, and 0.65 to 1.1 for eight in ten. About a quarter of those were measured as diffusivities, which we multiplied by our own heat capacities. For 19 oxide and nitride films the median was 0.8 too, but that range was 0.5 to 1.6, and it predicted the changes between one laboratory's films no better than assuming none. In–Zn and In–Ga–Zn oxides read 0.45 to 0.75, and no oxide of Hf or Zr could be checked. Other temperatures are nearly unchecked, and the cold values can be much lower still, as Si₃N₄'s was at 100 K.", "at_300_k_w_per_m_k": 0.863, "along_x_y_and_z_at_300_k_w_per_m_k": [0.798, 0.858, 0.933], "by_temperature_w_per_m_k": {"100 K": 0.392, "150 K": 0.558, "200 K": 0.69, "250 K": 0.79, "300 K": 0.863, "400 K": 0.956, "500 K": 1.01, "600 K": 1.04}}, "dielectric_response": {"method": "Perturbation theory in r²SCAN+rVV10 by our DFT code, on a shifted 2×2×2 mesh, with the ions' part from the harmonic modes at Γ. One soft mode can dominate that part in a cell.", "known_error": "These weren't themselves checked against measurements. In 356 oxide cells both constants were a median 2% above those of a method in VASP, whose static constant erred by about 25% against measured oxides. That one was 1.6 to 1.8 times too high for five of nine films with much La or Zr, and only 0.4 to 0.6 of the four highest measured constants, those of Nb₂O₅, SrTa₂O₆, LaLuO₃ and a bismuth borate.", "electronic_dielectric_constant": 4.24, "static_dielectric_constant": 17.2, "mean_born_charges_e": {"Al": 3.06, "Hf": 4.92, "O": -2.4}}, "run_times": ["r²SCAN+rVV10 relaxation, perturbation theory with a field and Allen–Feldman sums in our DFT code (102 atoms): 826 s on 16 vCPUs (AMD EPYC)."]}